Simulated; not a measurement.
{"formula": "HfCuGaAl", "space_group": "Pmmm", "property": "orbital make-up of the electronic states", "method": {"name": "r²SCAN, with Löwdin's projections of the states", "program": "our DFT code", "known_error": "In our tests on 61 crystals, our DFT code and VASP agreed within 0.05 eV on a centre and 1 point on a share nine times in ten, but another choice of orbitals often changes a share by 10 to 60% of itself, and typically moves a centre by 0.1 eV, or by 0.3 for an early metal's d and 0.7 for a metal's p."}, "notes": ["Our DFT code projects the states on free atoms' orbitals, made orthogonal by Löwdin's method, and our own script averages over energy, so counts and shares are approximate.", "A shell's centre is the mean energy of the middle 80% of its filled states, over all its element's atoms, and its marks are the means around their 10% and 90% points. Its count includes its share of the bonds, so a formally empty shell has one too.", "Energies are from the Fermi level, and states are counted down to −12 eV, or −17 for Hf 5d, Ga 4s, Ga 4p and Al 3p. A shell may have gaps between its marks, so its centre is a mean and needn't be a level. Weight in a distant band can pull a mark far out, and the centre too.", "Densities of states are of both spins, and are converged to about 5%, except beside narrow peaks and in dips. Those at the Fermi level are averaged over about 0.1 eV, so beside a steep edge they take in its tail.", "The rest of the states lies in shells that aren't named, such as most elements' outer s, or in no orbital, as between the atoms. Most metals' empty p shells aren't projected on, so their neighbours' counts and shares take in part of that weight.", "These states are calculated without spin–orbit coupling, which would split Hf 5d."], "structure": {"cell": {"a": 3.921, "b": 3.95, "c": 4.053}, "sites": [["Hf", "1a", 0, 0, 0], ["Cu", "1d", 0.5, 0, 0.5], ["Ga", "1f", 0.5, 0.5, 0], ["Al", "1g", 0, 0.5, 0.5]], "relaxed_in": "r²SCAN", "starting_structure": "a calculated one from the Alexandria database"}, "values": {"filled_shells": {"Hf 5d": {"electrons_per_atom": 3.5, "centre_eV": -2.43, "lower_mark_eV": -6.1, "upper_mark_eV": -0.5}, "Cu 3d": {"electrons_per_atom": 9.7, "centre_eV": -3.21, "lower_mark_eV": -4.0, "upper_mark_eV": -2.1}, "Ga 4s": {"electrons_per_atom": 1.0, "centre_eV": -6.95, "lower_mark_eV": -9.5, "upper_mark_eV": -2.6}, "Ga 4p": {"electrons_per_atom": 2.4, "centre_eV": -3.44, "lower_mark_eV": -7.2, "upper_mark_eV": -0.9}, "Al 3p": {"electrons_per_atom": 2.2, "centre_eV": -3.65, "lower_mark_eV": -8.1, "upper_mark_eV": -0.9}}, "states_at_the_fermi_level_per_eV_per_atom": 0.3, "mean_states_per_eV_per_atom_in_ranges_from_the_fermi_level": {"−1.5 to 0 eV": 0.51, "−0.3 to 0 eV": 0.32, "0 to 0.3 eV": 0.3, "0 to 1.5 eV": 0.26}, "shares_at_the_fermi_level_percent": {"Hf 5d": 56, "Al 3p": 13, "Ga 4p": 12, "Cu 3d": 10, "Ga 4s": 1, "the rest": 8}, "states_at_the_fermi_level_per_eV_per_atom_of_its_element": {"Hf 5d": 0.66, "Cu 3d": 0.12, "Ga 4s": 0.011, "Ga 4p": 0.14, "Al 3p": 0.16}}, "ground_state": {"method": "r²SCAN", "program": "our DFT code", "energy_above_hull_meV_per_atom": 53, "magnetic_order": "none"}, "notes_on_the_results": {"notes": ["Within 1.5 eV of the Fermi level the density of states, per eV and atom and averaged over about 0.1 eV, is highest (0.73) at −1.30 eV. Within 1.5 eV of the Fermi level it is lowest (0.21) at +1.15 eV."]}, "run_times": {"this_property": ["Our DFT code, r²SCAN single point with density of states (4 atoms, 9×9×9 k-mesh, 4,624-point k-mesh for the density of states): 23 s on 4 vCPUs (AMD EPYC)."]}}